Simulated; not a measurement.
{"formula": "FeCoSb6", "space_group": "C2/m", "property": "Bader charges", "method": {"name": "r²SCAN, with Bader's analysis of the density", "program": "our DFT code", "known_error": "In our tests on over 100 crystals, our DFT code's and VASP's mean charges of an element differed by 0.01 e in the median, and by about 0.3 e at most, in perchlorates, where our DFT code's match a calculation with all the electrons."}, "notes": ["Sites are numbered by element in the order of the structure's list, and are given only where an element's atoms differ by 0.05 e or more.", "A Bader charge is not an oxidation state: in a salt it's usually smaller, and in an alloy it also counts how the atoms share the space.", "Our own script averages the atoms' charges, and gives any maximum of the density on a bond between two like atoms of a non-metal or metalloid to those atoms.", "Electrons between the atoms, as in an electride, count as an atom's unless the density has a maximum there.", "The values leave out spin–orbit coupling.", "The remaining notes are on the crystal's structure and ground state.", "r²SCAN puts the magnetic metals Cr, Fe and Co too low in energy beside many of their compounds, so one that has been made can seem unstable, most of all where that element is among its competing phases.", "r²SCAN can give a metal moments that are too large, or that the real one lacks, and can choose the wrong order."], "caution": "The crystal's structure or ground state is in some doubt; see the notes after the results.", "values": {"mean_charges_e": {"Fe": 0.05, "Co": -0.23, "Sb": 0.03}, "charges_of_unlike_sites_e": {"Sb1": -0.04, "Sb2": 0.1, "Sb3": 0.03, "Sb4": 0.03}, "mean_basin_volumes_Å3": {"Fe": 13.5, "Co": 13.8, "Sb": 26.9}}, "structure": {"cell": {"a": 12.82, "b": 9.114, "c": 9.111, "beta": 134.62}, "sites": [["Fe", "4e", 0.25, 0.25, 0], ["Co", "4f", 0.25, 0.25, 0.5], ["Sb", "4i", 0.1592, 0, 0.8191], ["Sb", "4i", 0.1689, 0, 0.5119], ["Sb", "8j", 0.0017, 0.3418, 0.3375], ["Sb", "8j", 0.1581, 0.1641, 0.1604]], "relaxed_in": "r²SCAN", "starting_structure": "a calculated one from the Alexandria database"}, "ground_state": {"method": "r²SCAN", "program": "our DFT code", "energy_above_hull_meV_per_atom": 26, "magnetic_order": "antiferromagnetic"}, "notes_on_the_results": {"notes": ["The remaining notes are on the crystal's structure and ground state.", "The ground state's bands, in r²SCAN, touch or overlap only slightly, and that functional can close a real gap."]}, "run_times": {"this_property": ["Our DFT code, r²SCAN single point with Bader charges (32 atoms, 128 k-points, spin-polarised): 6.2 min on 16 vCPUs (Intel Xeon)."]}}